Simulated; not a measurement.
{"formula": "ScZrSnC", "space_group": "P6_3mc", "property": "phonon-limited electrical resistivity", "method": {"name": "Harmonic phonons and their coupling to the electrons by linear response in PBEsol, with spin–orbit coupling, and then the Boltzmann equation, whose result our own script scales to the converged plasma energy", "program": "dft", "known_error": "In our tests on 16 heavy metals it gave 0.6 to 1.3 times the measured resistivities, and typically 0.85 times."}, "notes": ["The mesh of phonons stands for a supercell 13 Å wide. The electrons' smearing of 0.4 eV, with which the phonons were calculated, can hide a weak charge-density wave. For the sums over the Fermi surface, the phonons and their coupling were interpolated onto a much denser mesh.", "The resistivity that is given without an axis is the inverse of the conductivity's mean over directions, the mean free path is a mean too, and the plasma energy a root mean square.", "The wire is a square one along the best of three directions at right angles, whose walls scatter every electron diffusely. Wires in other directions may differ: in our two tests on cubic metals, they gave up to 7% more in NiAl, and about twice as much in ReO₃.", "In our tests on 19 superconductors, which were without spin–orbit coupling, λ in PBEsol missed the value inferred from experiment by a factor of 1.4 on average.", "It's in PBEsol since we don't run r²SCAN's linear response with spin–orbit coupling.", "The remaining notes are on the crystal's structure and ground state.", "r²SCAN puts grey tin, the reference for Sn, about 0.1 eV per atom too far below white tin, the metal (against the real difference in Mehl et al., arXiv:2010.07168). So a metal's formation energy can be about 0.1 eV too high for each Sn atom, as our fit to measured intermetallics also finds, with a wide scatter. That changes its energy above the hull only where elemental Sn is a competing phase."], "caution": "Some of these results are doubtful; see the notes after them.", "structure": {"cell": {"a": 3.375, "c": 14.7}, "sites": [["Sc", "2b", "1/3", "2/3", 0], ["Zr", "2b", "1/3", "2/3", 0.333], ["Sn", "2b", "1/3", "2/3", 0.6677], ["C", "2a", 0, 0, 0.4158]], "relaxed_in": "r²SCAN", "starting_structure": "a calculated one from the Open Quantum Materials Database"}, "values": {"resistivity_300K_microohm_cm": 15, "resistivity_by_axis_300K_microohm_cm": {"a": 10, "c": 170}, "resistivity_rise_300K_percent_per_K": 0.41, "resistivity_77K_microohm_cm": 1.7, "resistivity_of_8nm_wire_along_best_of_three_axes_300K_microohm_cm": 22, "current_weighted_mean_free_path_300K_nm": 15, "drude_lifetime_300K_fs": 25, "electronic_thermal_conductivity_by_wiedemann_franz_300K_W_per_m_K": 48, "plasma_energy_eV": 3.6, "plasma_energy_by_axis_eV": {"a": 4.4, "c": 1.0}, "root_mean_square_fermi_speed_1e6_m_per_s": 0.59, "states_of_both_spins_at_fermi_level_per_eV_per_atom": 0.25, "electron_phonon_coupling_lambda": 0.18, "transport_electron_phonon_coupling": 0.19, "phonon_energy_below_which_half_of_the_transport_coupling_lies_meV": 26, "phonon_energy_below_which_half_of_the_resistivity_at_77K_lies_meV": 13}, "ground_state": {"method": "r²SCAN", "program": "dft", "energy_above_hull_meV_per_atom": 7, "magnetic_order": "none"}, "notes_on_the_results": {"notes": ["The values aren't for the structure given, but for the one to which it relaxes again in PBEsol without spin–orbit coupling, where its volume is 2.7% smaller.", "In μΩ cm, the resistivity is 1207 times the transport coupling, λ_tr, over the square of the plasma energy in eV, times 0.87 for how fully 300 K excites the phonons, and times 0.97 for the rest: the current favours the states that scatter least, and the bands change within kT of the Fermi level. The rise with temperature and the value at 77 K are by Ziman's formula, which at 77 K lay 10 to 80% above the full Boltzmann equation in our tests.", "The mean free path isn't scaled to the converged plasma energy, and its convergence with the mesh for the Fermi surface wasn't checked. With an eighth of the points on the mesh for the Fermi surface, the resistivity comes out within 1%, and changes by up to 3% along single directions, and the wire's differs by 1%. The full mesh's density of states is within 3% of the converged one. The phonons' own mesh wasn't refined. At q = (0, 0, 0.5) and q = (0.5, 0, 0.5) in the reciprocal axes of the cell that is given, where a distortion would double the primitive cell, the phonons are merely interpolated, so an instability there could be missed."]}, "run_times": {"this_property": ["PBEsol single point, 2 runs (8 atoms): 4 s (98 k-points) and 13 s (900 k-points) on 4 vCPUs (Intel Xeon).", "PBEsol relaxation (8 atoms, 363 k-points, 6 steps): 12 s on 4 vCPUs (Intel Xeon).", "PBEsol+SOC DFPT electron–phonon coupling with its ground state, Boltzmann resistivity and Eliashberg equations (8 atoms, 128 k-points, 16-point q-mesh, 3,456-point fine k- and q-mesh): 35 min on 60 vCPUs (Intel Xeon).", "Together these used 35 vCPU-hours."]}}